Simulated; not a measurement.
{"formula": "Cu5FeCl12", "space_group": "P-1", "property": "orbital make-up of the electronic states", "method": {"name": "r²SCAN+U+rVV10 (U = 3 eV on Cu and 2.5 eV on Fe), with Löwdin's projections of the states", "program": "our DFT code", "known_error": "In our tests on eleven compounds of Cr to Ni, VASP's U, which acts on other orbitals than our DFT code's, gave the d states 1 to 9 points more of the valence edge, in one made the lowest empty state another band's, and moved the d states' centre up by up to 0.4 eV and the anion's p down by up to 0.6 in the five where those were compared, while another choice of orbitals often changes a share by 10 to 60% of itself."}, "notes": ["Our DFT code projects the states on free atoms' orbitals, made orthogonal by Löwdin's method, and our own script averages over energy, so counts and shares are approximate.", "A shell's centre is the mean energy of the middle 80% of its filled states, over all its element's atoms, and its marks are the means around their 10% and 90% points. Its count includes its share of the bonds, so a formally empty shell has one too.", "Energies are from the valence-band top, and states are counted down to −12 eV, or −17 for Cl 3p. A shell may have gaps between its marks, so its centre is a mean and needn't be a level. Weight in a distant band can pull a mark far out, and the centre too.", "The U lowers the filled states of the shell that it acts on and raises the empty ones, so these figures depend on its size.", "The shares of the highest filled and the lowest empty state are means over any states that are degenerate with them. Those within 0.3 eV can differ, since a flatter band nearby can outweigh that state.", "The rest of the states lies in shells that aren't named, such as most elements' outer s, or in no orbital, as between the atoms. Most metals' empty p shells aren't projected on, so their neighbours' counts and shares take in part of that weight.", "The remaining notes are on the crystal's structure and ground state.", "The crystal's structure is within 0.1 Å of space group C2/m.", "In our tests on five chlorides and bromides, the gap in r²SCAN with a U was up to 1.5 eV too narrow.", "r²SCAN+U+rVV10 can choose the wrong magnetic order, or give one to a crystal that really has none.", "Where Cu is beyond divalent, the gap and the moments can be false: r²SCAN with a U gave both to LaCuO₃, whose films are paramagnetic metals (Wang et al., arXiv:2504.07369, 2025).", "With a U, an order of the d orbitals can distort a crystal far more than it really does."], "caution": "The crystal's structure or ground state is in some doubt; see the notes after the results.", "values": {"filled_shells": {"Cu 3d": {"electrons_per_atom": 9.3, "centre_eV": -3.95, "lower_mark_eV": -5.6, "upper_mark_eV": -2.2}, "Fe 3d": {"electrons_per_atom": 6.2, "centre_eV": -3.48, "lower_mark_eV": -5.4, "upper_mark_eV": -0.3}, "Cl 3p": {"electrons_per_atom": 5.5, "centre_eV": -2.82, "lower_mark_eV": -5.1, "upper_mark_eV": -1.1}}, "shares_within_0.3_eV_of_the_valence_band_top_percent": {"Fe 3d": 77, "Cl 3p": 19, "Cu 3d": 3, "the rest": 1}, "shares_within_0.3_eV_of_the_conduction_band_bottom_percent": {"Cu 3d": 54, "Cl 3p": 43, "Fe 3d": 1, "the rest": 2}, "shares_of_the_highest_filled_state_percent": {"Fe 3d": 74, "Cl 3p": 23, "Cu 3d": 2, "the rest": 1}, "shares_of_the_lowest_empty_state_percent": {"Cu 3d": 58, "Cl 3p": 39, "the rest": 3}}, "structure": {"cell": {"a": 5.976, "b": 6.009, "c": 11.789, "alpha": 97.34, "beta": 96.88, "gamma": 113.25}, "sites": [["Cu", "1a", 0, 0, 0], ["Cu", "2i", 0.1727, 0.8353, 0.5007], ["Cu", "2i", 0.3328, 0.667, 0], ["Fe", "1h", 0.5, 0.5, 0.5], ["Cl", "2i", 0.0013, 0.335, 0.118], ["Cl", "2i", 0.1023, 0.1029, 0.3906], ["Cl", "2i", 0.245, 0.5924, 0.6225], ["Cl", "2i", 0.3332, 0.3329, 0.8812], ["Cl", "2i", 0.3344, 0.0016, 0.1178], ["Cl", "2i", 0.4096, 0.7597, 0.3767]], "relaxed_in": "r²SCAN+U+rVV10 (U = 3 eV on Cu and 2.5 eV on Fe)", "starting_structure": "a calculated one from the Alexandria database"}, "ground_state": {"method": "r²SCAN+U+rVV10", "program": "our DFT code", "energy_above_hull_meV_per_atom": 10, "magnetic_order": "antiferromagnetic"}, "notes_on_the_results": {"notes": ["The remaining notes are on the crystal's structure and ground state.", "The crystal's relaxation began in space group C2/m with 18 atoms in the primitive cell, and didn't keep that symmetry.", "The electrons with a U may settle in several states, and this is the lowest that a search found in this cell."]}, "run_times": {"this_property": ["Our DFT code, r²SCAN+U+rVV10 single point with density of states (36 atoms, 45 k-points, 300-point k-mesh for the density of states, spin-polarised): 13 min on 16 vCPUs (Intel Xeon)."]}}